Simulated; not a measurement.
{"what": "Modifying a surface, as before an etch: added HF, on hydroxylated anatase TiO₂(001), with 4.7 terminal OH per nm²", "coverage": "8 HF molecules in the cell, which is 6.2 per nm², or 8/9 for each (1×1) cell of the unreconstructed face", "series": "The coverage changes, through 1, 2, 4, 6 and 8 in the cell.", "method": "Plane-wave PAW DFT in our DFT code, with a smooth cutoff centred on 570 eV, a Γ-centred 2×2 mesh, a dipole correction, and Gaussian smearing of 0.02 eV, extrapolated to zero. Slabs and gases were relaxed in r²SCAN+rVV10. RPBE, rev-vdW-DF2 and HSE06 are single points on the r²SCAN+rVV10 structures and lattice, and of those only rev-vdW-DF2 has dispersion. The cell keeps the untreated lattice, so a modified layer can be strained. Energies have no zero-point, thermal or spin–orbit terms, and none is a barrier. Each slab's energy had a search for lower electronic states, spin-polarised ones included (a lighter one in HSE06). Each gas is the lowest of a few shapes, in each functional's own lowest spin, which needn't be the measured ground state.", "starting_surface": "Ti₃₆H₁₂O₇₈, over 128.3 Å². The slab was cut from the bulk crystal, with 4 trilayers, of which the lowest 2 are held. Split water has opened every third row of its Ti–O–Ti bridges, at places that were sought with the learned potential PET-MAD and ranked in r²SCAN+rVV10. Its back has the same ending, which is held too. The spacing of the opened rows is this cell's, and the slab leaves out the real clean face's reconstruction. One OH in six gives no hydrogen bond.", "search": "Basin hopping with short anneals, on the learned potentials PET-MAD-XS and PET-MAD-S (1.6), which have no spin, tried 14,104 structures, with the added atoms on the surface, in its bonds and beneath it. From the lowest, 400 more were tried on another learned potential. The lowest structures with other added elements were also tried here, first on a learned potential. The surface's own atoms could move, but none was added or lost. A structure didn't count if a molecule had come off (but for a hydride that hydrogen bonds hold), if two like added atoms had bonded, if one lay among the held atoms, or if it stood over 6 Å above the starting top. DFT calculated 20 of them and relaxed 15, with PET-MAD-S choosing the optimiser's steps. The lowest in this cell needn't be the real surface's form, nor one that it can reach.", "known_errors": "This surface's values haven't been checked against measurements. On elemental metals, r²SCAN+rVV10 overbound 14 measured adatoms by a mean 12% of their bonds (0.41 eV), and RPBE erred by 5%. Against nine measured enthalpies of reactions among main-group gases, the bare electronic energies were off by a mean 2% (0.16 eV) in r²SCAN+rVV10, 8% in RPBE, 5% in rev-vdW-DF2 and 2% in HSE06. Against four of tungsten's fluorides, which also lack spin–orbit coupling, r²SCAN+rVV10 overbound by a mean 7% (0.9 eV). Removal energies haven't been checked against measurements, and aren't etch rates. They can jump by several eV between coverages, with how well the hole heals. Of about 1,600 whose remaining atoms another calculation also reached, a fifth were over 10% lower with the rest in its lowest known form. RPBE's removal energies can be far below the others'. In one test each on Si, TiN and HfO₂, relaxing the slabs in RPBE at its own volume raised them by 1, 5 and 19% (up to 0.65 eV), which closed under a fifth of that difference. A second search, twice as hard and from another seed, ended over 0.05 eV a cell above or below the first in 3 of 78 plain overlayers, and in 33 of 76 rebuilt layers. Those 33 differed by a median 3% of the mean reaction energy (0.04 eV), and four by over 10%. On the same structures and one k-point, VASP differed from our DFT code by a mean 0.7% in both 173 reaction energies (0.01 eV) and 100 removal energies (0.03 eV). Lower structures can still have been missed. A rebuilt layer's shift of levels depends on the structure that its search ended in, which all the methods share. In 76 such layers a second search moved it by a mean 22% (0.24 eV) in r²SCAN+rVV10, and by up to 2 eV, with a change of sign. It moved 78 plain overlayers' shifts by a mean 4%, and seven of those by 0.05 to 0.5 eV.", "lowest_structure_in_r²SCAN+rVV10": "Back bonds broken in the cell: 3. Added atoms that lie beneath a neighbour, other than H on N, O or a halogen: 0. Still whole: 0 of the 8 HF. Formed, and still on the surface: 6 H₂O (4 bonded to an atom of the surface).", "reaction_energies_eV (negative is downhill)": [{"reaction": "HF(g) → HF(surface, split or whole)", "mean_from_the_starting_surface": {"r²SCAN+rVV10": -1.32, "RPBE": -0.66, "rev-vdW-DF2": -1.11, "HSE06": -1.0}, "methods_on_its_sign": "they agree", "mean_from_6_to_8_in_the_cell": {"r²SCAN+rVV10": -1.29, "RPBE": -0.41, "rev-vdW-DF2": -1.01, "HSE06": -0.88}}], "taking_off_an_atom": {"about": "The energy to take one atom of the surface into the gas, alone or with ligands from within 5 Å. PET-MAD-S ranked up to 12 unlike atoms that have enough within that reach, mostly with only their own and the nearest others, and DFT relaxed what the easiest of those left behind. That had no further search, so each value is an upper bound on its reaction's energy in this cell. A lone atom was taken from a modified site. Bonds and moves are net changes, since a like atom can drop into the hole. Only these products were tried.", "from_this_surface": [{"leaves_as": "TiF₄(g)", "its_unpaired_electrons_in_r²SCAN+rVV10": 0, "energy_eV": {"r²SCAN+rVV10": 3.9, "RPBE": 1.11, "rev-vdW-DF2": 3.05, "HSE06": 2.73}, "methods_on_the_sign": "they agree", "bonds_cut": {"Ti–O": 4, "Ti–F": 4}, "net_bonds_gained_by_the_rest": {"Ti–O": 1}, "its_ligands": "It had 2 of its 4 ligands, and took 2 from other atoms.", "atoms_tried": 9, "largest_move_of_the_rest_Å": 5.02}, {"leaves_as": "H₂O(g)", "its_unpaired_electrons_in_r²SCAN+rVV10": 0, "energy_eV": {"r²SCAN+rVV10": 0.95, "RPBE": 0.4, "rev-vdW-DF2": 0.85, "HSE06": 0.68}, "methods_on_the_sign": "they agree", "its_ligands": "It had 2 of its 2 ligands already.", "atoms_tried": 12, "largest_move_of_the_rest_Å": 1.12}]}, "the_modified_layer": {"about": "All in r²SCAN+rVV10, as means over each group. For the surface's own atoms, two numbers are the values before and after the modification. Bonds are judged by distance. A back bond joins two of the starting surface's atoms, other than H and terminal groups, and counts as broken once it's 25% longer or another atom has gone into it. ICOHP (more negative for a stronger covalent bond, and not a bond energy) and the bond order ICOBI come from our DFT code's own, still provisional projection, and compare only between bonds of the same elements. Bader's charges are left out where their basins are in doubt. Löwdin's depend on the projection, and show only trends.", "added_atoms": [{"atoms": "5 F, bonded to 2 Ti", "height_over_those_Å": 0.03, "Bader_charge_e": -0.74, "Löwdin_charge_e": -0.49, "F–Ti": {"length_Å": 1.983, "range_Å": [1.88, 2.09], "ICOHP_eV": -3.27, "ICOBI": 0.37}}, {"atoms": "3 F, bonded to 1 Ti", "height_over_those_Å": 1.76, "Bader_charge_e": -0.69, "Löwdin_charge_e": -0.49, "F–Ti": {"length_Å": 1.843, "ICOHP_eV": -5.09, "ICOBI": 0.71}}, {"atoms": "8 H, bonded to 1 O", "height_over_those_Å": 0.07, "Bader_charge_e": 0.63, "Löwdin_charge_e": 0.41, "H–O": {"length_Å": 0.986, "range_Å": [0.96, 1.03], "ICOHP_eV": -9.02, "ICOBI": 0.73}}], "lowest_and_highest_added_atom_over_the_starting_top_Å": [-2.62, 0.26], "mean_distance_to_the_nearest_like_added_atom_Å": {"H": 2.21, "F": 2.68}, "the_surface's_atoms": [{"atoms": "4 O, bonded to 1 H of the added atoms", "rise_Å": 1.09, "Bader_charge_e": [-1.15, -1.21], "change_of_Löwdin_charge_e": 0.01, "back_bonds_an_atom": {"before": 0.5, "kept": 0.2, "broken": 0.2}, "kept_back_bonds": {"to": "Ti", "length_Å": [1.802, 2.146], "ICOHP_eV": [-6.32, -2.62], "ICOBI": [1.022, 0.354]}}, {"atoms": "2 O, bonded to 2 H of the added atoms", "rise_Å": 1.34, "Bader_charge_e": [-1.09, -1.23], "change_of_Löwdin_charge_e": -0.04, "back_bonds_an_atom": {"before": 2.0, "kept": 1.0, "broken": 1.0}, "kept_back_bonds": {"to": "Ti", "length_Å": [1.829, 2.092], "ICOHP_eV": [-5.86, -3.04], "ICOBI": [0.896, 0.403]}}, {"atoms": "4 Ti, bonded to 1 F of the added atoms", "rise_Å": -0.01, "Bader_charge_e": [2.31, 2.38], "change_of_Löwdin_charge_e": 0.04, "back_bonds_an_atom": {"before": 4.5, "kept": 4.5}, "kept_back_bonds": {"to": "O", "length_Å": [1.907, 1.942], "ICOHP_eV": [-4.72, -4.42], "ICOBI": [0.705, 0.651]}}, {"atoms": "3 Ti, bonded to 2 F of the added atoms", "rise_Å": 0.02, "Bader_charge_e": [2.31, 2.41], "change_of_Löwdin_charge_e": 0.07, "back_bonds_an_atom": {"before": 4.3, "kept": 3.7, "broken": 0.7}, "kept_back_bonds": {"to": "O", "length_Å": [1.933, 1.935], "ICOHP_eV": [-4.41, -4.41], "ICOBI": [0.654, 0.663]}}, {"atoms": "1 Ti, bonded to 3 F of the added atoms", "rise_Å": -0.09, "Bader_charge_e": [2.32, 2.45], "change_of_Löwdin_charge_e": 0.1, "back_bonds_an_atom": {"before": 4.0, "kept": 3.0, "broken": 1.0}, "kept_back_bonds": {"to": "O", "length_Å": [1.974, 1.928], "ICOHP_eV": [-3.93, -4.34], "ICOBI": [0.578, 0.666]}}], "broken_back_bonds_in_the_cell": 3, "held_by_hydrogen_bonds_alone": {"H₂O": 2}}, "levels_eV": {"about": "The edges are the highest filled and lowest empty levels on the mesh, from the vacuum over the top face. The whole slab's are often states of its untreated back, so the upper half's take only levels with a third or more of their weight above about the starting slab's middle, and can jump by 1 eV or more as a level crosses that share. They are a thin slab's, which may be surface states, and aren't the bulk's ionisation energy or electron affinity.", "edges": {"r²SCAN+rVV10": {"before": {"whole_slab": [-7.97, -5.15], "upper_half": [-7.97, -5.15]}, "after": {"whole_slab": [-7.37, -4.7], "upper_half": [-7.37, -4.7]}}, "HSE06": {"before": {"whole_slab": [-8.77, -4.8], "upper_half": [-8.77, -4.8]}, "after": {"whole_slab": [-8.13, -4.33], "upper_half": [-8.13, -4.33]}}}, "rise_of_the_vacuum_level_over_the_held_atoms'_potential": {"r²SCAN+rVV10": -0.49, "RPBE": -0.43, "rev-vdW-DF2": -0.43, "HSE06": -0.52}}, "other_structures": {"others_that_r²SCAN+rVV10_relaxed_to_within_0.01_to_0.2_eV_a_cell": 7, "some_with_other_sites_or_bonds (which needn't be the next lowest)": [{"r²SCAN+rVV10_energy_above_this_one_eV_a_cell": 0.18, "added_atoms": "8 H bonded to 1 O; 4 F bonded to 1 Ti; 4 F bonded to 2 Ti. Broken bonds of the surface's own: 2."}, {"r²SCAN+rVV10_energy_above_this_one_eV_a_cell": 0.47, "added_atoms": "8 H bonded to 1 O; 5 F bonded to 1 Ti; 3 F bonded to 2 Ti. Broken bonds of the surface's own: 0."}]}, "structure": {"about": "Relaxed in r²SCAN+rVV10, in Cartesian Å, and without its 63 deepest atoms.", "cell": [[11.325, 0.0, 0.0], [0.0, 11.325, 0.0], [0.0, 0.0, 31.0]], "added": ["H 9.87 6.75 14.05", "H 8.15 9.98 13.98", "H 0.82 8.76 13.83", "H 8.40 8.38 13.81", "H 0.50 10.35 13.76", "H 5.46 5.35 13.51", "H 2.36 7.60 13.45", "H 3.30 0.42 13.38", "F 3.55 9.80 13.28", "F 0.42 1.86 13.23", "F 7.56 2.28 13.22", "F 7.54 7.48 11.73", "F 11.27 11.28 11.62", "F 11.24 3.73 11.53", "F 3.89 11.32 11.32", "F 7.61 3.72 11.17"], "others": ["O 9.00 7.09 14.36", "O 1.71 7.58 14.17", "H 8.38 6.37 14.14", "H 1.17 6.78 14.00", "H 0.02 4.66 13.75", "H 4.57 6.59 13.74", "H 2.31 1.62 13.51", "O 4.52 5.66 13.49", "H 7.43 4.25 13.49", "O 7.89 9.21 13.47", "O 0.20 9.49 13.44", "O 11.32 5.56 13.39", "O 3.24 1.39 13.35", "O 7.31 5.19 13.26", "O 3.64 7.48 11.86", "O 7.51 11.26 11.83", "O 3.76 3.74 11.80", "O 0.01 7.54 11.70", "Ti 3.75 9.24 11.53", "Ti 11.32 5.76 11.50", "Ti 7.54 1.71 11.50", "Ti 7.52 9.51 11.44", "Ti 3.77 5.59 11.43", "Ti 7.55 5.59 11.42", "Ti 11.33 1.85 11.42", "Ti 3.78 2.01 11.37", "Ti 11.32 9.29 11.37", "O 5.66 9.31 11.11", "O 1.87 5.57 11.08", "O 9.42 5.66 11.08", "O 9.45 1.80 11.08", "O 5.68 1.88 11.06", "O 9.43 9.40 11.05", "O 1.88 9.48 11.05", "O 5.68 5.67 11.02", "O 1.87 1.84 11.00", "O 3.77 5.59 9.51", "O 7.53 9.46 9.50", "O 3.78 9.31 9.48", "O 11.31 5.62 9.47", "O 7.56 1.72 9.45", "O 11.31 1.82 9.45", "O 0.00 9.40 9.45", "O 3.78 1.97 9.44", "O 7.56 5.67 9.42", "Ti 1.93 9.41 9.08", "Ti 5.62 9.41 9.08", "Ti 1.85 5.60 9.08", "Ti 5.69 5.62 9.07", "Ti 9.45 5.60 9.07", "Ti 9.43 9.41 9.07", "Ti 5.70 1.85 9.06", "Ti 9.42 1.85 9.06", "Ti 1.88 1.85 9.05", "O 1.88 7.49 8.70", "O 9.43 7.52 8.69", "O 5.68 7.53 8.69", "O 9.42 3.72 8.66", "O 5.73 3.73 8.66", "O 1.94 11.29 8.66", "O 5.59 11.29 8.64", "O 1.84 3.73 8.63", "O 9.46 11.28 8.63"]}, "run_times": ["r²SCAN+rVV10 relaxation of the starting surface in our DFT code, with other functionals' single points (126 atoms): 705 s on 16 vCPUs (AMD EPYC).", "r²SCAN+rVV10 relaxations of a gas in our DFT code, with other functionals' single points, 3 runs (2 to 5 atoms): 167 to 1,851 s each on 8 vCPUs (AMD EPYC).", "r²SCAN+rVV10 relaxations with the treatment undone, in our DFT code (126 atoms): 137 s on 16 vCPUs (AMD EPYC).", "HSE06 single points in our DFT code, from r²SCAN+rVV10's states (126 atoms): 58 s on one H100.", "basin hopping on the learned potentials PET-MAD-XS and PET-MAD-S (1.6), 2 runs (142 atoms): 5,825 to 8,375 s each on 16 vCPUs (AMD EPYC).", "random changes to structures, with no calculation, 2 runs: 8 s each on 4 vCPUs (Intel Xeon).", "relaxations with a learned potential, and not DFT, 3 runs (142 atoms): 2 to 41 s each on one shared H100.", "r²SCAN+rVV10 relaxations of a coverage's candidates in our DFT code, with other functionals' single points (142 atoms): 4,697 s on 16 vCPUs (AMD EPYC).", "r²SCAN+rVV10 relaxations of the surfaces that products leave behind, in our DFT code, with other functionals' single points (137 atoms): 2,436 s on 16 vCPUs (AMD EPYC).", "HSE06 single points in our DFT code, from r²SCAN+rVV10's states (142 atoms): 2,615 s on 32 vCPUs (AMD EPYC)."]}